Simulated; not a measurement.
{"formula": "ZrSiSb2", "space_group": "Pm", "property": "relaxed structure and formation energy", "method": {"name": "r²SCAN", "program": "dft", "known_error": "On compounds other than oxides and halides in our tests, it missed measured formation enthalpies by 0.06 eV per atom and volumes by 1.6% on average. Its competing phases and elements may have used any of our builds. Put on one zero, their energies agreed within 0.13 meV per atom in nine of ten, but about one magnetic run in fifty ended in another state."}, "notes": ["A learned potential took the relaxation's first steps, and DFT finished it. No distortion of lower symmetry was looked for, except any that an order of spins or orbitals brings, so the crystal may be unstable against one.", "The values with spin–orbit coupling rest on a further run, with no atom moved. All the others leave it out.", "The hull is built from a list of measured and predicted phases of these elements, in the same method. Most of those were relaxed by a learned potential and then loosely by DFT, which in a few left the potential's cell as it was.", "In our tests the cohesive energies of 22 transition metals missed by 0.4 eV per atom on average, and a compound carries its elements' errors in proportion.", "The states at the Fermi level are averaged over about 0.1 eV.", "A label such as Sb1 counts that element's sites, in the structure's order.", "The formation energy is relative to ω-Zr (lower in r²SCAN than its usual form), diamond Si and rhombohedral Sb.", "Our list of phases has no other structure of this formula, so none was compared."], "structure": {"cell": {"a": 4.172, "b": 3.971, "c": 5.812, "beta": 110.97}, "sites": [["Zr", "1a", 0, 0, 0], ["Si", "1b", 0.0851, 0.5, 0.3563], ["Sb", "1a", 0.6872, 0, 0.4192], ["Sb", "1b", 0.4161, 0.5, 0.8293]], "relaxed_in": "r²SCAN", "before_relaxation": {"source": "a calculated one from the Alexandria database", "space_group": "Pm", "cell": {"a": 4.173, "b": 3.987, "c": 5.817, "beta": 110.86}, "sites": [["Zr", "1a", 0, 0, 0], ["Si", "1b", 0.0912, 0.5, 0.3524], ["Sb", "1a", 0.6884, 0, 0.4213], ["Sb", "1b", 0.4168, 0.5, 0.8298]]}}, "values": {"formation_energy_eV_per_atom": -0.434, "energy_above_hull_meV_per_atom": 56, "cohesive_energy_eV_per_atom": 4.3, "band_gap_eV": 0.0, "states_at_fermi_level_per_eV_per_atom": 0.05, "unenhanced_sommerfeld_coefficient_mJ_per_K2_per_mol_of_atoms": 0.11, "density_g_per_cm3": 6.7, "volume_Å3_per_atom": 22.48, "magnetic_order": "none", "formation_energy_with_spin_orbit_eV_per_atom": -0.434, "band_gap_with_spin_orbit_eV": 0.0, "states_at_fermi_level_with_spin_orbit_per_eV_per_atom": 0.04, "dimensions_of_bonding": 3, "is_polar": true, "nearest_neighbours_Å": {"Si–Sb": 2.6, "Zr–Si": 2.8}, "neighbours": {"Zr": "2 Si at 2.80 Å and 7 Sb (2 at 3.02, 3 at 3.03 and 2 at 3.15 Å)", "Si": "6 Sb (3 at 2.60 to 2.70 and 3 at 3.12 to 3.32 Å) and 2 Zr at 2.80 Å", "Sb1": "4 Si (2 at 2.70 and 2 at 3.12 Å, the nearest two 95° apart) and 3 Zr (1 at 3.03 and 2 at 3.15 Å)", "Sb2": "2 Si at 2.60 and 3.32 Å and 4 Zr (2 at 3.02 and 2 at 3.03 Å)"}, "shortest_distances_of_other_pairs_Å": {"Sb–Sb": 3.58, "Zr–Zr": 3.97, "Si–Si": 3.97}, "lowest_mixture_of_other_formulas": [{"formula": "ZrSi", "space_group": "Cmcm", "share_of_atoms": 0.5, "formation_energy_eV_per_atom": -0.98, "structure_is_from": "the Materials Project"}, {"formula": "Sb", "share_of_atoms": 0.5}], "energy_above_that_mixture_meV_per_atom": 56}, "notes_on_the_results": {"notes": ["No moments survive from a start with parallel spins.", "It has no gap, as the valence and conduction bands overlap, by at least 0.28 eV.", "With spin–orbit coupling it has no gap, as the valence and conduction bands overlap by at least 0.20 eV. Without it there is none, as they overlap by at least 0.28 eV. The two overlaps come from different k-points, so a change in them needn't all be the coupling's."]}, "run_times": {"relaxation_and_ground_state": ["The learned potential PET-MAD, first guess at the structure, which DFT may not use (4 atoms): 11 s on 4 vCPUs (AMD EPYC).", "r²SCAN single point, 3 runs (4 atoms): from 7 s (400 k-points, light settings) to 13 s (400 k-points, spin-polarised, light settings) on 4 vCPUs (AMD EPYC), summing to 28 s.", "r²SCAN relaxation, 2 runs (4 atoms): 14 s (192 k-points, 7 steps) and 25 s (420 k-points, 4 steps) on 4 vCPUs (AMD EPYC).", "r²SCAN relaxation (4 atoms, 2,376 k-points, 6 steps): 45 s on 16 vCPUs (Intel Xeon).", "r²SCAN single point with band energies, 2 runs (4 atoms, 490 k-points): 13 s (bands at 638 k-points) and 21 s (bands at 2,270 k-points) on 16 vCPUs (AMD EPYC).", "r²SCAN single point with band energies, 2 runs (4 atoms, 490 k-points): 11 s (bands at 40 k-points) and 12 s (bands at 65 k-points) on 4 vCPUs (AMD EPYC).", "r²SCAN single point with density of states (4 atoms, 1,536 k-points): 13 s on 16 vCPUs (AMD EPYC).", "r²SCAN+SOC single point with density of states (4 atoms, 1,536 k-points): 27 s on 16 vCPUs (AMD EPYC).", "r²SCAN+SOC single point with band energies (4 atoms, 1,536 k-points, bands at 14 k-points): 34 s on 16 vCPUs (AMD EPYC).", "Together these used 48 vCPU-minutes."]}}